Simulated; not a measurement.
{"formula": "Cu4ZrTe4", "space_group": "I-42m", "property": "dielectric response", "method": {"name": "r²SCAN perturbation theory for the field, and r²SCAN+rVV10 finite displacements for the vibrations, at 0 K", "program": "dft", "known_error": "In our tests against measurements, in r²SCAN, electronic permittivities over 5, in transition metals' compounds, were typically 16% too high (12 crystals), and static ones under 20 in those compounds were 13% off (10, mostly measured at room temperature)."}, "notes": ["In our tests on crystals that have gaps under 1.5 eV and no Pb or Bi, the electronic permittivity was up to 40% off.", "Our six compounds of Cu had electronic permittivities 15 to 38% too high.", "The indices and the reflectance, at normal incidence, hold well below the gap and above the vibrations, and the polarisability is by Clausius and Mossotti's relation. A single permittivity is a mean over directions, and the single index and the reflectance follow from the mean electronic permittivity. The principal indices are listed lowest first, and the birefringence is their spread.", "Tensors have x along a and y in the plane of a and b, and a Born tensor is that of the atom at its site's listed position, with a row for each direction of the field. An element's sites are numbered in the structure's order.", "The listed frequencies are harmonic, at Γ and transverse, with each degenerate set given once. Stability away from Γ wasn't calculated.", "The static permittivity is for a cell that keeps its shape, so it leaves out any part from a piezoelectric strain.", "The values leave out spin–orbit coupling.", "The remaining notes are on the crystal's structure and ground state.", "r²SCAN+rVV10 puts Cu's and Ag's filled d levels too high, so such a compound's gap is typically 0.6 to 1.1 eV too narrow, and can close."], "values": {"static_permittivity": 10.9, "electronic_permittivity": 10.4, "ionic_permittivity": 0.59, "refractive_index": 3.22, "principal_refractive_indices": [3.202, 3.202, 3.249], "birefringence": 0.047, "reflectance_below_the_gap": 0.276, "electronic_polarisability_Å3_per_formula_unit": 39.7, "static_permittivity_tensor": [[10.9, 0, 0], [0, 10.9, 0], [0, 0, 11.1]], "electronic_permittivity_tensor": [[10.3, 0, 0], [0, 10.3, 0], [0, 0, 10.6]], "born_charges_e": [{"site": "Cu1", "mean": 0.46, "tensor": [[0.54, 0, 0], [0, 0.37, 0], [0, 0, 0.48]]}, {"site": "Cu2", "mean": 0.71, "tensor": [[0.76, 0.12, 0], [0.12, 0.76, 0], [0, 0, 0.61]]}, {"site": "Zr", "mean": 1.83, "tensor": [[1.76, 0, 0], [0, 1.76, 0], [0, 0, 1.97]]}, {"site": "Te", "mean": -1.04, "tensor": [[-1.05, -0.57, -0.56], [-0.57, -1.05, -0.56], [-0.48, -0.48, -1.04]]}], "infrared_active_frequencies_cm-1": [62, 87, 112, 116, 126, 137, 148, 160, 165, 249, 254], "permittivity_that_each_adds": [0.0, 0.01, 0.01, 0.02, 0.04, 0.0, 0.11, 0.08, 0.02, 0.21, 0.09], "other_optical_frequencies_cm-1": [74, 102, 111, 142, 147, 201], "highest_polar_longitudinal_frequency_cm-1": 257}, "structure": {"cell": {"a": 5.987, "c": 12.25}, "sites": [["Cu", "4c", 0, 0.5, 0], ["Cu", "4e", 0, 0, 0.2343], ["Zr", "2a", 0, 0, 0], ["Te", "8i", 0.2355, 0.2355, 0.3716]], "relaxed_in": "r²SCAN+rVV10", "starting_structure": "a calculated one from the Alexandria database"}, "ground_state": {"method": "r²SCAN+rVV10", "program": "dft", "energy_above_hull_meV_per_atom": 58, "magnetic_order": "none"}, "notes_on_the_results": {"notes": ["Of the 0.59 that the ions add to the mean permittivity, 0.21 comes from the vibration at 249 cm⁻¹ (kinetic energy 55% Zr and 39% Te), 0.11 from that at 148 cm⁻¹ (70% Cu and 29% Te) and 0.09 from that at 254 cm⁻¹ (60% Zr and 36% Te). The polar vibrations' mean frequency, weighted by what each adds and taken over inverse squares, is 181 cm⁻¹. That leaves out those under 116 cm⁻¹, which together add only 0.02.", "The lowest optical vibration's kinetic energy is 64% Te and 36% Cu, and the highest one's 60% Zr and 36% Te."]}, "run_times": {"this_property": ["r²SCAN+rVV10 finite-difference Γ-point phonons with their ground state (9 atoms, 75 k-points): 50 s on 16 vCPUs (AMD EPYC).", "r²SCAN DFPT permittivity and Born charges with their ground state (9 atoms, 75 k-points, further k-points of its own for the field's response): 49 s on 4 vCPUs (Intel Xeon 6975P-C).", "Together these used 17 vCPU-minutes."]}}